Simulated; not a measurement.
{"formula": "AsO2", "space_group": "C2/c", "property": "refractive index and optical absorption", "method": {"name": "r²SCAN by independent particles, moved to HSE06's gap, without excitons, local fields, phonons or spin–orbit coupling", "program": "dft", "known_error": "In our tests on 54 crystals with direct gaps over 1.2 eV, it missed the refractive index measured below the gap by 3% on average, while Abbe numbers were about a quarter too high, and absorption near the edge was often only half the measured."}, "notes": ["The onsets share the error of HSE06's gap. In our tests on 150 semiconductors to which it gave 1 to 4 eV, HSE06 missed the measured gap by 0.3 eV on average, and was up to about 1 eV too narrow in ionic ones.", "Coordinates of k are in the reciprocal axes of the conventional cell.", "The remaining notes are on the crystal's structure and ground state.", "The gap in r²SCAN is typically 20 to 30% too narrow, by our tests."], "values": {"refractive_index_at_long_wavelengths": 2.18, "electronic_permittivity": 4.77, "refractive_index_at_589_nm": 2.25, "refractive_index_at_589_nm_by_polarisation": {"along b": 2.16, "at 33° from a": 2.23, "at 19° from c": 2.35}, "birefringence_at_long_wavelengths": 0.173, "birefringence_at_589_nm": 0.193, "abbe_number": 25, "onset_of_direct_absorption_at_1_per_μm_eV": 3.82, "onset_above_band_gap_eV": 0.3, "onset_of_direct_absorption_at_10_per_μm_eV": 4.27, "direct_absorption_at_589_nm_per_μm": 0, "efficiency_of_an_ideal_solar_cell_0.5_μm_thick_by_direct_absorption_percent": 0.6}, "structure": {"cell": {"a": 11.399, "b": 4.487, "c": 5.03, "beta": 103.14}, "sites": [["As", "4c", 0.25, 0.25, 0], ["As", "4e", 0, 0.1949, 0.25], ["O", "8f", 0.0933, 0.0933, 0.9597], ["O", "8f", 0.1955, 0.4477, 0.6786]], "relaxed_in": "r²SCAN", "starting_structure": "a calculated one from the Open Quantum Materials Database"}, "ground_state": {"method": "r²SCAN", "program": "dft", "energy_above_hull_meV_per_atom": 96, "magnetic_order": "none"}, "notes_on_the_results": {"notes": ["Every transition is moved up by 0.85 eV, which makes the least direct gap 3.54 eV, as in HSE06. That is also its band gap, to within 0.02 eV.", "The transition across r²SCAN's least direct gap, at a point near k = (0.18, 0, 0.1), is weak: its Kane energy 2|p|²/m is 0.12 eV, as a mean over polarisations. The first transition at that point whose mean Kane energy is 1 eV or more lies 2.19 eV higher.", "Some polarisation reaches 1 per μm at 3.55 eV, and at 4.05 eV all of them do, a spread of 0.50 eV. The first polarisation lies along b and the last at 47° from a, 90° apart. In between, the strongest absorption falls back to 1.4 per μm, at 3.88 eV.", "Up to 11 eV, the mean ε₂, smoothed by 0.1 eV, has peaks of 3.9 at 5.8 eV, 5.9 at 8.0 eV and 5.8 at 9.0 eV.", "The remaining notes are on the crystal's structure and ground state.", "The crystal lies 96 meV per atom above another structure of this formula, a measured one (COD 9007637) in space group Pnma, whose strongest bonds, judged by their lengths, form layers."]}, "run_times": {"this_property": ["HSE06 single point with band energies (12 atoms, 75 k-points, bands at 8 k-points): 30 s on 16 vCPUs (Intel Xeon).", "r²SCAN single point with independent-particle optics (12 atoms, 162 k-points, 85 bands, k·p interpolation between the k-points): 46 s on 4 vCPUs (Intel Xeon).", "r²SCAN single point with independent-particle optics (12 atoms, 162 k-points, 1 k-point for the optics, 18 empty bands): 21 s on 4 vCPUs (Intel Xeon).", "Together these used 12 vCPU-minutes."]}}